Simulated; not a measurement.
{"subject": "Diffusion of one Si adatom on Cu(110)", "series": ["Adatoms on Cu(110), in which the adatom changes", "Si adatoms on metals' fcc (110) faces, in which the substrate's metal changes"], "substrate": "The cell has Cu₈₄ and one adatom, in 10.07 × 10.68 Å at 90°, and is 23.1 Å high. It was cut from the fcc crystal (a = 3.561 Å in r²SCAN+rVV10), with close-packed rows along x, and its lowest 36 atoms are held. The clean slab was relaxed in each semilocal method, also from one random shake, which found nothing lower by over 0.02 eV. No other reconstruction was tried, whatever the real face does.", "method": {"r²SCAN+rVV10": "Plane-wave PAW in the DFT code, with a cutoff of 450 eV (the middle of a smooth one), 3 × 3 k-points centred on Γ, Gaussian smearing of 0.15 eV extrapolated to zero, and a dipole correction. Sites and saddles were run without spin, unless a test of each found a lower magnetic state. Each site and saddle is converged to 0.03 eV/Å on DFT's own forces, and each saddle's DFT curvature along its path is negative or nearly zero, unless a doubt says otherwise. Forces had an SCF tolerance of 1e-6 eV an atom, which is looser than the default. Each energy had the default, and the program's search for lower electronic states.", "PBEsol": "Converged in the same way at its own lattice constant (+0.1%), with a cutoff of 420 eV. Its points began at r²SCAN+rVV10's, and it had no search of its own for other sites or paths.", "RPBE": "Converged in the same way at its own lattice constant (+3.2%), with a cutoff of 420 eV. Its points began at r²SCAN+rVV10's, and it had no search of its own for other sites or paths.", "search": "The learned potential PET-MAD-S v1.6.0 and then PET-OMAD-S v1.0.0, corrected to this case's 18 r²SCAN+rVV10 points, proposed the structures. From 7 unlike places it found 1 site and traced 2 paths between sites, and 2 exchanges with one surface atom, of which DFT followed the lowest if it came within about 0.6 eV of the hops. Every energy here is DFT's, but which sites a saddle joins, and the stability of each point in other directions, rest on that corrected potential.", "left_out": "The energies have no zero-point or thermal part, and no spin–orbit coupling. The cell is neutral, and the surface has no defects but those named."}, "known_errors": ["Against 87 measured barriers on flat faces, mostly of metals, r²SCAN+rVV10's median error is 26% (0.08 eV), more often too high than too low, which misses our mark of 20%. Between cases that share an adatom or a substrate and differ by over 0.1 eV, it has the right order in 169 of 186 pairs, with a mean error of 47% of the mean difference. The measurements have errors too, and those of different laboratories sometimes differ severalfold. On the 67 that all three have, the median errors are 25% in r²SCAN+rVV10, 26% in PBEsol and 19% in RPBE.", "Against 26 measured adsorption energies of metal atoms, nearly all on metals, r²SCAN+rVV10's median error is 26% (0.53 eV; always guessing the measured median gives 15%), and it binds too strongly in 21. That misses our mark of 10%.", "A harder search from other starts, begun on another potential, was made for 24 random cases of this sort. It changed none of 31 barriers by over 0.03 eV, and 2 more had a value in only one of the searches. Rearranged structures are only met by chance, and it met one over 0.1 eV below the usual search's lowest in 1 of those cases. In one its lowest site was 1.6 eV (20%) higher.", "In 15 random cases on flat metals, two more layers with a finer k-mesh and more vacuum changed barriers by a mean of 0.01 eV (2% of their mean size) and at most 0.03 eV, and adsorption energies by a mean of 0.04 eV (1% or less of their mean size) and at most 0.14 eV. In 1 case the larger cell gave no barrier. In one more the two cells' lowest sites were unlike structures, 2.8 eV apart.", "In 11 random cases on flat metals, a wider cell changed barriers by a mean of 0.01 eV (3% of their mean size) and at most 0.07 eV, and adsorption energies by a mean of 0.04 eV (1% of their mean size) and at most 0.11 eV. In one more the two cells' lowest sites were unlike structures, 1.1 eV apart."], "meanings": "An adsorption energy is from the clean slab and the free atom, and is negative where the atom binds. A barrier for hopping is the highest saddle on the lowest route that was found from the adatom's lowest site to a copy of it, less that site's energy. A structure counts as rearranged, and not as a site, if an atom of the slab has left its place, or if the adatom lies over 2 Å below where it would touch the slab from above (by covalent radii). In an exchange the adatom takes a surface atom's place, and that atom becomes the adatom. Its barrier also counts from the lowest site.", "energies_eV": {"barrier for hopping, in the easiest direction": {"r²SCAN+rVV10": 0.333, "PBEsol": 0.332, "RPBE": 0.315}, "barrier for hopping, in any other direction": {"r²SCAN+rVV10": 1.641, "PBEsol": 1.64, "RPBE": 1.433}, "barrier for exchange with a surface atom": {"r²SCAN+rVV10": 0.332, "PBEsol": 0.321, "RPBE": 0.279}, "adsorption energy": {"r²SCAN+rVV10": -5.287, "PBEsol": -5.479, "RPBE": -4.485}}, "agreement_between_methods": ["The barrier for hopping spans 0.018 eV among these 3 methods, or 6% of their mean size.", "The adsorption energy spans 0.994 eV among these 3 methods, or 20% of their mean size.", "Of the easiest hop and exchange, exchange is lower in RPBE, while the two lie within 0.02 eV in r²SCAN+rVV10 and PBEsol.", "They agree on the sign of each energy that more than one of them gives."], "rates_per_second": {"about": "At 25, 100, 250 and 400 °C, for crossing one copy of that saddle from the site that its barrier counts from, by transition-state theory with no tunnelling or recrossing. Every method takes r²SCAN+rVV10's prefactors, which treat the adatom alone, on a held slab, as a quantum harmonic oscillator. The prefactors haven't been checked against measurements, and an error of 0.1 eV in a barrier changes a rate 49-fold at 25 °C and 5.6-fold at 400 °C.", "hopping, in the easiest direction": {"prefactor": "4.3e12, 4.3e12, 4.3e12, 4.3e12 (from vibrations of 5.1, 8.0 and 8.3 THz at the site, and 7.7 and 10.1 THz across the saddle)", "r²SCAN+rVV10": "1.0e7, 1.4e8, 2.7e9, 1.4e10", "PBEsol": "1.1e7, 1.4e8, 2.7e9, 1.4e10", "RPBE": "2.1e7, 2.4e8, 4.0e9, 1.9e10", "fastest_over_slowest": "2, 1.8, 1.5, 1.4"}, "hopping, in any other direction": {"prefactor": "5.0e12, 4.9e12, 4.9e12, 4.9e12 (from vibrations of 5.1, 8.0 and 8.3 THz at the site, and 7.2 and 9.6 THz across the saddle)", "r²SCAN+rVV10": "9.1e-16, 3.4e-10, 7.6e-4, 2.5e0", "PBEsol": "9.4e-16, 3.5e-10, 7.8e-4, 2.6e0", "RPBE": "3.0e-12, 2.2e-7, 7.7e-2, 9.2e1", "fastest_over_slowest": "3.3e3, 6.4e2, 1.0e2, 36"}, "exchange with a surface atom": {"prefactor": "4.3e12, 4.3e12, 4.3e12, 4.3e12 (assumed to be that for hopping in the easiest direction, so these rates may be tenfold off or more)", "r²SCAN+rVV10": "1.1e7, 1.4e8, 2.7e9, 1.4e10", "PBEsol": "1.6e7, 2.0e8, 3.5e9, 1.7e10", "RPBE": "8.3e7, 7.4e8, 8.9e9, 3.5e10", "fastest_over_slowest": "7.9, 5.2, 3.2, 2.5"}}, "routes_in_r²SCAN+rVV10": {"barrier for hopping, in the easiest direction": "The route runs along the close-packed rows. On the corrected potential the route has 1 move, of 2.5 Å, and advances by (2.5, 0.0) Å.", "barrier for hopping, in any other direction": "The route runs across the close-packed rows. On the corrected potential the route has 1 move, of 3.6 Å, and advances by (0.0, 3.6) Å.", "barrier for exchange with a surface atom": "On the corrected potential the Cu atom that is pushed out ends 4.2 Å from where the adatom was, across the close-packed rows."}, "sites_and_saddles_in_r²SCAN+rVV10": {"lowest site": {"place": "a hollow of the trough", "nearest_neighbours_A": "1 Cu at 2.34, 4 Cu at 2.37", "height_over_the_clean_slab's_outermost_atom_A": 1.04, "most_displaced_atom_of_the_slab": "Cu, by 0.15 Å", "adatom's_Bader_charge_e": 0.11, "adatom's_Hirshfeld_moment_muB": 0.0, "change_in_the_work_function_eV": 0.22, "atoms_around_the_adatom_A": "Si 0.00 0.00 0.00; Cu 0.00 0.00 -2.34; Cu -1.25 1.76 -0.97; Cu 1.25 -1.76 -0.98; Cu -1.25 -1.76 -0.97; Cu 1.25 1.76 -0.98; Cu -2.52 0.00 -2.18; Cu 2.52 0.00 -2.18; Cu -1.26 -1.79 -3.48; Cu -1.26 1.80 -3.48; Cu 1.26 -1.79 -3.48; Cu 1.26 1.80 -3.48; Cu 0.00 3.56 -2.18; Cu 0.00 -3.56 -2.18"}, "saddle of the hop in the easiest direction": {"energy_over_the_lowest_site_eV": 0.333, "place": "a long bridge, in the trough", "nearest_neighbours_A": "2 Cu at 2.22, 2 Cu at 2.45", "height_over_the_clean_slab's_outermost_atom_A": 0.98, "most_displaced_atom_of_the_slab": "Cu, by 0.25 Å", "adatom's_Bader_charge_e": 0.22, "adatom's_Hirshfeld_moment_muB": 0.0, "change_in_the_work_function_eV": 0.18, "adatom's_rough_share_of_the_motion_along_the_path": 0.81, "atoms_around_the_adatom_A": "Si 0.00 0.00 0.00; Cu 0.00 2.02 -0.92; Cu 0.00 -2.02 -0.92; Cu 1.25 0.00 -2.11; Cu -1.25 0.00 -2.11; Cu -2.49 1.78 -0.95; Cu -2.49 -1.78 -0.95; Cu 2.49 1.78 -0.95; Cu 2.49 -1.78 -0.95; Cu 0.00 1.79 -3.40; Cu 0.00 -1.79 -3.40"}, "saddle of the hop in another direction": {"energy_over_the_lowest_site_eV": 1.641, "place": "a short bridge, on a row", "nearest_neighbours_A": "2 Cu at 2.18", "height_over_the_clean_slab's_outermost_atom_A": 1.67, "most_displaced_atom_of_the_slab": "Cu, by 0.13 Å", "adatom's_Bader_charge_e": 0.4, "adatom's_Hirshfeld_moment_muB": 0.0, "change_in_the_work_function_eV": 0.13, "adatom's_rough_share_of_the_motion_along_the_path": 0.96, "atoms_around_the_adatom_A": "Si 0.00 0.00 0.00; Cu -1.39 0.00 -1.69; Cu 1.39 0.00 -1.69; Cu 0.00 1.76 -2.79; Cu 0.00 -1.76 -2.79; Cu -1.26 3.55 -1.66; Cu 1.26 3.55 -1.66; Cu -1.26 -3.55 -1.66; Cu 1.26 -3.55 -1.66; Cu -3.80 0.00 -1.66; Cu 3.81 0.00 -1.66"}, "saddle of the exchange": {"energy_over_the_lowest_site_eV": 0.332, "nearest_neighbours_A": "1 Cu at 2.25, 1 Cu at 2.31, 1 Cu at 2.32, 1 Cu at 2.49, 1 Cu at 2.50", "height_over_the_clean_slab's_outermost_atom_A": 0.77, "most_displaced_atom_of_the_slab": "Cu, by 0.94 Å, with its neighbours 1 Si at 2.25, 1 Cu at 2.36, 1 Cu at 2.39, 1 Cu at 2.55, 1 Cu at 2.58, 1 Cu at 2.75 Å", "adatom's_Bader_charge_e": 0.16, "adatom's_Hirshfeld_moment_muB": 0.0, "change_in_the_work_function_eV": 0.15, "adatom's_rough_share_of_the_motion_along_the_path": 0.46, "atoms_around_the_adatom_A": "Si 0.00 0.00 0.00; Cu -0.42 -2.19 -0.28; Cu 0.93 0.42 -2.07; Cu -0.38 2.18 -0.72; Cu -1.60 0.35 -1.87; Cu 1.98 -1.35 -0.72; Cu 2.12 2.10 -0.75; Cu -2.81 -1.44 -0.73; Cu -0.36 -1.41 -3.15; Cu -2.89 2.16 -0.76; Cu 0.92 -3.22 -1.97; Cu -0.37 2.18 -3.22; Cu 3.42 0.36 -1.92; Cu 2.16 -1.41 -3.21; Cu -1.67 -3.23 -1.99"}, "end of the exchange": {"nearest_neighbours_A": "1 Cu at 2.32, 1 Cu at 2.40, 1 Cu at 2.41, 1 Cu at 2.44, 1 Cu at 2.46, 1 Cu at 2.48, 1 Cu at 2.49, 1 Cu at 2.60", "height_over_the_clean_slab's_outermost_atom_A": 0.0, "most_displaced_atom_of_the_slab": "Cu, by 2.25 Å, with its neighbours 1 Si at 2.32, 1 Cu at 2.33, 1 Cu at 2.42, 1 Cu at 2.47, 1 Cu at 2.54 Å", "place": "in the place of the atom that it pushed out", "adatom's_Bader_charge_e": 0.11, "adatom's_Hirshfeld_moment_muB": 0.0, "change_in_the_work_function_eV": -0.05, "atoms_around_the_adatom_A": "Si 0.00 0.00 0.00; Cu -1.04 -1.79 1.05; Cu 1.24 1.72 -1.12; Cu -1.27 1.71 -1.12; Cu -0.02 -0.07 -2.44; Cu 2.45 -0.06 0.04; Cu 1.22 -1.86 -1.10; Cu -2.49 -0.07 0.05; Cu -1.28 -1.88 -1.27; Cu 2.50 -0.08 -2.43; Cu -2.55 -0.06 -2.44; Cu -0.02 3.53 0.00; Cu 0.00 -3.72 0.02"}}, "clean_surface": {"work_function_eV": {"r²SCAN+rVV10": 4.44, "PBEsol": 4.48, "RPBE": 4.18}, "top_layer's_d_band_centre_from_the_Fermi_level_eV": {"r²SCAN+rVV10": {"Cu": -2.43}}}, "free_atom": {"moment_muB": {"r²SCAN+rVV10": 2.0, "PBEsol": 2.0, "RPBE": 2.0}}, "run_times": ["r²SCAN+rVV10 relaxation of a bulk metal in the DFT code (1 atoms): 8 s on 8 vCPUs (AMD EPYC).", "r²SCAN+rVV10 relaxation of a clean slab (84 atoms): 425 s on 16 vCPUs (AMD EPYC).", "search for sites and paths on the learned potential PET-MAD-S v1.6.0 (85 atoms): 141 s on 8 vCPUs (Intel Xeon).", "r²SCAN+rVV10 single points that steer the search in the DFT code, 3 runs (85 atoms): 76 to 185 s each on 16 vCPUs (AMD EPYC, Intel Xeon).", "search for sites and paths on the learned potential PET-OMAD-S v1.0.0, corrected to the DFT points so far, 3 runs (85 atoms): 177 to 236 s each on 8 vCPUs (AMD EPYC).", "r²SCAN+rVV10 points that settle a minimum, and its search for lower states, in the DFT code, 2 runs (85 atoms): 541 to 1,117 s each on 16 vCPUs (AMD EPYC, Intel Xeon).", "r²SCAN+rVV10 points that settle a saddle, and its search for lower states, in the DFT code, 3 runs (85 atoms): 583 to 888 s each on 16 vCPUs (AMD EPYC, Intel Xeon).", "r²SCAN+rVV10 single point of a clean slab, with the search for lower states, in the DFT code (84 atoms): 434 s on 16 vCPUs (AMD EPYC).", "r²SCAN+rVV10 states of a free atom in the DFT code (1 atoms): 172 s on 8 vCPUs (AMD EPYC).", "r²SCAN+rVV10 single points for the adatom's vibrations in the DFT code, 3 runs (85 atoms): 287 to 377 s each on 16 vCPUs (AMD EPYC 9755, Intel Xeon).", "PBEsol relaxation of a bulk metal in the DFT code (1 atoms): 7 s on 8 vCPUs (AMD EPYC).", "PBEsol relaxation of a clean slab, 2 runs (84 atoms): 30 to 245 s each on 16 vCPUs (AMD EPYC).", "PBEsol single point of a clean slab, with the search for lower states, in the DFT code (84 atoms): 241 s on 16 vCPUs (AMD EPYC).", "PBEsol states of a free atom in the DFT code (1 atoms): 39 s on 8 vCPUs (AMD EPYC).", "PBEsol points that settle a minimum, and its search for lower states, in the DFT code (85 atoms): 330 s on 16 vCPUs (AMD EPYC).", "PBEsol points that settle a saddle, and its search for lower states, in the DFT code, 3 runs (85 atoms): 322 to 376 s each on 16 vCPUs (AMD EPYC, Intel Xeon).", "RPBE relaxation of a bulk metal in the DFT code (1 atoms): 6 s on 8 vCPUs (AMD EPYC).", "RPBE relaxation of a clean slab, 2 runs (84 atoms): 29 to 254 s each on 16 vCPUs (AMD EPYC).", "RPBE single point of a clean slab, with the search for lower states, in the DFT code (84 atoms): 245 s on 16 vCPUs (AMD EPYC).", "RPBE states of a free atom in the DFT code (1 atoms): 31 s on 8 vCPUs (AMD EPYC).", "RPBE points that settle a minimum, and its search for lower states, in the DFT code (85 atoms): 539 s on 16 vCPUs (Intel Xeon).", "RPBE points that settle a saddle, and its search for lower states, in the DFT code, 3 runs (85 atoms): 330 to 968 s each on 16 vCPUs (AMD EPYC, Intel Xeon)."]}